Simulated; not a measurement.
{"title": "A matched pair for the selective deposition of HfO₂: Hf(NMe₂)₄, with no inhibitor, on W(110) and on crystalline HfO₂", "precursor": "Hf(NMe₂)₄ [tetrakis(dimethylamido)hafnium]", "series": ["Selective deposition: Hf(NMe₂)₄ [tetrakis(dimethylamido)hafnium], with no inhibitor, on two surfaces. The first is bare W(110), and the second is each member in turn"], "method": "Plane-wave PAW DFT, on periodic slabs. Learned potentials quenched any glass and proposed the poses and paths, and r²SCAN+rVV10 refined the lowest, so it gives the structures, bond lengths and charges. The other functionals' energies are single points on those structures, with hybrids only where the slab has a gap. A lower pose or path may exist, and only a few sorts of first reaction were searched.", "known_errors": "Such calculations failed our test of whether they predict a measured selectivity. A kinetic rule, which we fixed beforehand, turned their energies into a call of growth on one surface, on the other, or with no selectivity. It was right for 22 of 50 published cases (44%), where always saying “no selectivity” is right for 25. Of the 25 selective cases it got 6 and had 3 backwards, and it called 9 of the other 25 selective. Where all the functionals agreed it was right for 19 of 38. On 24 further cases it got 11, as does that same guess. This tests the slabs, the energies and that rule together, and says nothing of any one energy's accuracy. The simpler comparisons of rates that are given here weren't tested themselves, and neither they nor the methods' agreement should be read as a forecast of whether or where a film grows. Each surface is one small, ideal patch, which is taken to stay as it is. A rate is that of the most reactive site that was found, however scarce, so a face with few such sites can seem as reactive as one with many. Steps, grain boundaries, dirt, later reactions, the precursor's decomposition in the gas and the growth of nuclei are left out, so a ratio of first steps' rates isn't a film's selectivity. This method's transition states missed our check against measurements: r²SCAN+rVV10 put 18 of 19, mostly of small molecules on silicon and metals, lower against the gas than experiments do, and was off by 0.38 eV on average (76% of their mean size, or 3.7 decades in a rate at 250 °C), and rev-vdW-DF2 by 0.30 eV (59%). A second check judged r²SCAN+rVV10's mean errors by pass marks that we fixed beforehand. Its measurements are mostly of small molecules, and its desorptions mostly of weakly bound ones, near 200 K. The 55 free-energy barriers to desorption from metals were 22% off, mostly too high, which passes, but is no better than guessing one value for all (rev-vdW-DF2 was 30% off, mostly too low, and misses). Without Au and Ag r²SCAN+rVV10's error is 32%, which would miss. The 31 on bare oxides and graphite were 18% off, which passes (rev-vdW-DF2 was 29% off, and misses). The 20 prefactors of desorption were 1.5 decades off, mostly too high, which only just passes, but is no better than guessing one value for all. The 16 free-energy barriers to a first reaction on metals were 26% off, mostly too low, which misses (rev-vdW-DF2 was 26% off, mostly too low, and misses). The 14 free-energy barriers to a layer's decomposition on metals were 51% off, mostly too high, which misses, and is no better than guessing one value for all (rev-vdW-DF2 was 50% off, and misses). The worst was four times too high, in a perfect layer that left its fragments no free site, and 3 more layers gave no value. The 10 chances that a precursor reacts at a collision were 4.2 decades off, too high in 8, which misses, and is no better than guessing one value for all (rev-vdW-DF2 was 4.0 decades off, too high in 8, and misses). About half of those references are our estimates from the dose that saturates a face, whereas the calculation is for its best site. The 12 chances that H₂ or CH₄ reacts at a collision with a metal were 1.6 decades off, too high in 12, which passes (rev-vdW-DF2 was 1.0 decades off, too high in 10, and passes). The 43 full layers' densities were 27% off, which misses. On metals the outcome was right for 42 of 43 molecules that react on heating, and 18 of 27 that leave whole, which misses. Another 5 of its slowest cases hadn't ended. No rate was checked for a precursor of Mo, Ru or Hf, on a native oxide, or for any precursor on a layer.", "definitions": "Energies are electronic ones, in eV, with no zero-point term. A binding energy, a top and a reaction energy count from the surface and the molecule apart, and are negative where they lie lower. A reaction's top is its highest saddle, or what stands in for one, and its products may lie higher still. Its barrier is that top above the whole molecule's bound state, as it's given. No barrier was searched between that state and the gas or a path's start, so the desorption barrier is taken as the binding's size. A reaction's values are those of the site where its path was followed, and its product may lie lower at another. A table of the fastest reaction's rates takes each method's own fastest at each temperature. A star marks what is bound to the surface, and ·H a molecule or ligand that has taken up a hydrogen.", "rates": {"about": "Rates are by transition-state theory, from each named method's energies on r²SCAN+rVV10's structures, with a value for each temperature. The spread is the range of the methods' logarithms. rev-vdW-DF2 and optB88-vdW are close kin, so their agreement shows little. Gases are ideal, with their translation, rigid rotation, symmetry number and spin. Calculated vibrations are r²SCAN+rVV10's harmonic ones, of the whole molecule and of the surface's light atoms that it engages. A small imaginary one counts as real, and any under 50 cm⁻¹ is raised to that. Estimated vibrations come from a rule of ours, which turns a gas's rigid motions into soft vibrations and is fitted to calculated ones, so their prefactors are only typical ones. On 919 calculated states, most of them outside that fit, it misses the free energy's thermal part by 12% on average (about 13-fold in a rate at 280 °C), and by far more with bulky ligands, so it's shifted to match a like calculated state where there is one. Every site is taken to cover 0.2 nm², to match the calculated one, to ignore its neighbours and to trap each molecule that strikes it while it's empty. Desorption follows from that by detailed balance. “At once” marks a constant over kT/h, about 10¹³ s⁻¹, where this theory fails and no spread is given. A reaction's rate is how fast an unreacted site is converted for good, if that were its only reaction. A product can fall back until its by-product leaves, or until a further step uses it up, which is assumed to take a second. Only the time that a site spends unreacted is counted, so a rate can exceed that step's. An H atom that splits off an arriving molecule on a metal is assumed not to return. The rate includes the wait for a molecule, so it can't exceed the collisions, and methods that all reach that limit may still differ on the barrier. Tunnelling, other conformers and a weakly bound molecule's free gliding are left out, so the spread isn't the whole error. These are single steps on an ideal face, and not rates of growth.", "celsius": [150, 250, 350], "pressures_Pa": {"precursor": 10}}, "surfaces": {"W(110)": {"is": "bare W(110)", "work_function_eV": {"r²SCAN+rVV10": 4.99}}, "crystalline HfO₂": {"is": "hydroxylated monoclinic HfO₂(-111), with 2.3 terminal OH and 2.3 bridging OH per nm²", "note": "A terminal OH can lean over to bridge two Hf at almost no change of energy, so an adsorbate can move it. On the like face of ZrO₂ every OH is bridging.", "slab's_band_edges_from_the_vacuum_eV": {"r²SCAN+rVV10": {"highest_filled": -7.01, "lowest_empty": -2.15}, "HSE06-D3(BJ)": {"highest_filled": -7.74, "lowest_empty": -1.76}}}}, "precursor_on_the_clean_surfaces": {"W(110)": {"cell": "1.13 nm², 64 atoms before the gas, 3×3 k-points and 510 eV", "whole_molecule": {"held_by": "3 bonds between its Hf and the face's W and 3 bonds between its N and the face's W", "shortest_distances_Å": {"its Hf to the face's W": 2.97, "its N to the face's W": 2.3}, "its_most_stretched_bond": "Hf–N, by 7%", "bader_charge_of_the_bound_molecule_e": -0.37, "binding_energy_eV": {"r²SCAN+rVV10": -4.02, "rev-vdW-DF2": -3.41, "optB88-vdW": -3.36, "spread": "0.66 eV (16%)"}, "vibrations": "calculated", "desorption": {"log10_prefactor_per_second_at_250_C": 23.8, "log10_rate_constant_per_second": {"r²SCAN+rVV10": [-23.7, -14.6, -8.5], "rev-vdW-DF2": [-16.6, -8.8, -3.6], "optB88-vdW": [-15.9, -8.3, -3.2], "spread": [7.8, 6.3, 5.3]}}}, "fastest_reaction_by_r²SCAN+rVV10_at_250_C": {"equation": "Hf(NMe₂)₄ → C₈H₂₃HfN₄* + H*, by C–H scission", "sort": "scission of one of its C–H bonds", "lengths_at_its_top_Å": {"C–H, parting": 1.48}, "bader_charge_of_the_gas's_atoms_at_its_end_e": -1.24, "reaction_energy_eV": {"r²SCAN+rVV10": -4.89, "rev-vdW-DF2": -4.13, "optB88-vdW": -3.96, "spread": "0.93 eV (19%)"}, "vibrations": "calculated", "log10_prefactor_per_second_at_250_C": 13.2}, "log10_rate_of_the_fastest_reaction_per_site_per_second": {"r²SCAN+rVV10": [4.1, 4.1, 4.0], "rev-vdW-DF2": [4.1, 4.1, 4.0], "optB88-vdW": [4.1, 4.1, 4.0], "spread": [0.0, 0.0, 0.0]}, "other_reactions": [{"equation": "Hf(NMe₂)₄ → Hf(NMe₂)₃* + NMe₂*", "doubts": ["Some of these results are doubtful; see the notes after them."], "r²SCAN+rVV10": {"reaction_energy_eV": -4.24}, "notes_on_the_results": {"doubts": ["At 250 °C its product mostly falls back.", "One of its bonds parts where no saddle was located, so its saddle is that of another stage."]}}]}, "crystalline HfO₂": {"cell": "1.31 nm², 126 atoms before the gas, 1×1 k-points and 540 eV", "whole_molecule": {"held_by": "2 bonds between its Hf and the face's O, 2 bonds between its N and the face's Hf and 1 hydrogen bond between its N and the face's H", "shortest_distances_Å": {"its Hf to the face's O": 2.14, "its N to the face's Hf": 2.35, "its N to the face's H": 1.75}, "its_most_stretched_bond": "Hf–N, by 15%", "bader_charge_of_the_bound_molecule_e": 0.11, "binding_energy_eV": {"r²SCAN+rVV10": -3.12, "rev-vdW-DF2": -2.41, "optB88-vdW": -2.79, "HSE06-D3(BJ)": -3.15, "ωB97M-V": -3.34, "spread": "0.93 eV (30%)"}, "vibrations": "calculated", "desorption": {"log10_prefactor_per_second_at_250_C": 25.3, "log10_rate_constant_per_second": {"r²SCAN+rVV10": [-9.8, -3.1, 1.5], "rev-vdW-DF2": [-1.2, 3.9, 7.3], "optB88-vdW": [-5.8, 0.2, 4.2], "HSE06-D3(BJ)": [-10.2, -3.4, 1.2], "ωB97M-V": [-12.4, -5.2, -0.3], "spread": [11.2, 9.1, 7.6]}}}, "fastest_reaction_by_r²SCAN+rVV10_at_250_C": {"equation": "O–H* + Hf(NMe₂)₄ → O–Hf(NMe₂)₃* + HNMe₂", "sort": "exchange of its NMe₂ with the face's O–H", "lengths_at_its_top_Å": {"O–H, parting": 1.17, "H–N, forming": 1.37, "Hf–O, forming": 2.15}, "reaction_energy_with_the_by_product_in_the_gas_eV": {"r²SCAN+rVV10": -2.72, "rev-vdW-DF2": -2.19, "optB88-vdW": -2.45, "HSE06-D3(BJ)": -2.83}, "the_same_with_the_product_settled_to_a_lower_form_which_the_rates_do_not_use_eV": {"r²SCAN+rVV10": -3.52, "rev-vdW-DF2": -2.95, "optB88-vdW": -3.2, "HSE06-D3(BJ)": -3.66, "ωB97M-V": -3.7, "spread": "0.75 eV (21%)"}, "vibrations": "calculated", "log10_prefactor_per_second_at_250_C": 12.7}, "log10_rate_of_the_fastest_reaction_per_site_per_second": {"r²SCAN+rVV10": [4.1, 4.1, 4.0], "rev-vdW-DF2": [4.1, 4.1, 4.0], "optB88-vdW": [4.1, 4.1, 4.0], "HSE06-D3(BJ)": [4.1, 4.1, 4.0], "ωB97M-V": [4.1, 4.1, 4.0], "spread": [0.0, 0.0, 0.0]}, "other_reactions": [{"equation": "Hf(NMe₂)₄ → Hf(NMe₂)₃* + NMe₂*, with further changes of bonds", "doubts": ["Some of these results are doubtful; see the notes after them."], "r²SCAN+rVV10": {"reaction_energy_eV": -4.46}, "notes_on_the_results": {"doubts": ["Bonds other than its own changed too, and the energies include that.", "Its reaction energy is that of a lower form of the product, to which no way was calculated."]}}, {"equation": "Hf(NMe₂)₄ → HfC₆H₁₈N₃* + C₂H₆N(H)*, with what it took from the face in brackets", "doubts": ["Its top is the highest structure on the lowest way through all that DFT's search calculated, and may be no true saddle.", "Some of these results are doubtful; see the notes after them."], "r²SCAN+rVV10": {"reaction_energy_eV": -4.97}, "notes_on_the_results": {"doubts": ["Its reaction energy is that of a lower form of the product, to which no way was calculated."]}}]}}, "comparison": {"about": "These are calculated steps on ideal slabs, and no forecast of whether or where a film grows, even where the methods agree. A rule that we built on such steps called 22 of 50 published cases of selective deposition rightly (44%), where always saying “no selectivity” gets 25. What follows comes from the same states as the rates above. The precursor's uptake is how often an empty site gains it for at least a second. Where the bound molecule stays that long, every collision is assumed to count, less any that a calculated saddle before that state turns back. Otherwise it's the collisions times the chance of its likeliest reaction that leaves its central atom there. It has a range where a product can fall back or carry that atom off, or where the whole molecule, if it ignored its neighbours, would fill most sites but leaves within a second, as the further step that uses that state up takes a second or no time. Where r²SCAN+rVV10 has a by-product leave within that second, its calculated exit is the further step, and gives no range.", "log10_of_the_precursor's_uptake_on_W(110)_over_that_on_crystalline HfO₂": {"r²SCAN+rVV10": [0.0, 0.0, 0.0], "rev-vdW-DF2": [0.0, 0.0, 0.0], "optB88-vdW": [0.0, 0.0, 0.0], "spread": [0.0, 0.0, 0.0]}, "at_250_C": "By r²SCAN+rVV10, on W(110) the precursor binds by 4.0 eV and stays, and is assumed to be taken up at every collision, which is an upper limit, as any barrier on its way in is left out. On crystalline HfO₂ the precursor binds by 3.1 eV and stays, and is assumed to be taken up at every collision, which is an upper limit, as any barrier on its way in is left out. Its calculated uptake is within tenfold on the two by all 3 methods. It's over 1 s⁻¹ on both by all 3 methods."}, "run_times": {"about": "Measured hours of all the calculations that this pair draws on, most of which other records share. A card is a GPU.", "programs": ["dft", "dft", "PET-MAD-S 1.6.0", "simple-dftd3 1.7"], "r²SCAN+rVV10": {"core_hours": 609.95}, "rev-vdW-DF2": {"core_hours": 23.76}, "optB88-vdW": {"core_hours": 24.21}, "HSE06-D3(BJ)": {"core_hours": 120.66, "card_hours": 0.01}, "ωB97M-V": {"core_hours": 228.87, "card_hours": 0.01}, "searches, and other runs": {"core_hours": 135.72, "card_hours": 0.1}}}